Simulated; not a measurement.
{"formula": "Na2HfSeS2", "space_group": "C2/m", "property": "spin–orbit splittings at the band edges", "method": {"name": "r²SCAN with spin–orbit coupling", "program": "dft", "known_error": "In our tests on 11 semiconductors with no atom heavier than tellurium, r²SCAN's split-off energies were typically 5% under the measured ones (in Carrier and Wei, arXiv:cond-mat/0403409), while its gaps are usually too narrow, and its spin splittings have had only one test against measurement (Sakano et al., arXiv:1205.3005)."}, "notes": ["The bands, and so the gap, were made self-consistent with spin–orbit coupling, with no atom moved.", "The crystal has an inversion, which with time reversal keeps every level twofold, so no band's spins are split.", "Coordinates of k are in the reciprocal axes of the conventional cell.", "The remaining notes are on the crystal's structure and ground state.", "The gap in r²SCAN is typically 20 to 30% too narrow, by our tests."], "structure": {"cell": {"a": 6.683, "b": 11.746, "c": 7.074, "beta": 109.07}, "sites": [["Na", "2a", 0, 0, 0], ["Na", "2d", 0, 0.5, 0.5], ["Na", "4g", 0, 0.3364, 0], ["Hf", "4h", 0, 0.1745, 0.5], ["Se", "4i", 0.2189, 0, 0.7269], ["S", "8j", 0.243, 0.1821, 0.2833]], "relaxed_in": "r²SCAN", "starting_structure": "a calculated one from the Open Quantum Materials Database"}, "values": {"r²SCAN_gap_without_the_coupling_eV": 2.31, "r²SCAN_gap_with_the_coupling_eV": 2.23, "valence_top_at": "Γ", "conduction_bottom_at": "near k = (0.54, 0, −0.33)", "valence_split_off_energy_eV": 0.3, "valence_spin_splitting_meV": 0, "valence_spin_splitting_coefficient_α_eV_Å": 0, "conduction_spin_splitting_meV": 0, "conduction_spin_splitting_coefficient_α_eV_Å": 0}, "ground_state": {"method": "r²SCAN", "program": "dft", "energy_above_hull_meV_per_atom": 5, "magnetic_order": "none"}, "notes_on_the_results": {"notes": ["Without the coupling, the valence edge at Γ has three levels within 296 meV. With it, the second pair of levels there lies 161 meV lower than the first, and the third 460 meV lower. That fits one threefold level which the crystal field has split, with a split-off energy of 299 meV, though the levels' orbitals weren't examined.", "Without the coupling, the conduction edge isn't a threefold level that lies clear of the other bands, so it gets no split-off energy."]}, "run_times": {"this_property": ["r²SCAN+SOC single point with band energies (12 atoms, 36 k-points, with a search for the band edges over many further k-points): 13 s on 16 vCPUs (Intel Xeon)."]}}